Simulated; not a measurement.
{"formula": "MoPtSi", "space_group": "Pnma", "property": "optical response and colour of a metal", "method": {"name": "r²SCAN", "program": "dft", "known_error": "In our tests on 21 metals, its reflectance near 633 nm missed the measured one by 4 percentage points in the median, but by 19 to 28 in copper, TiN and AuAl₂, and in an earlier test by 38 in VN."}, "notes": ["The spectrum is that of independent particles, without local fields or spin–orbit coupling. The free electrons' damping isn't calculated, but taken as 0.1 eV. The transitions between bands are smeared by 0.1 eV, and their lifetimes, which would smooth peaks and dips, are left out.", "A reflectance is a flat surface's at normal incidence, and the colour is that of its mirror reflection in daylight. They and ε are means over polarisations. The film is free-standing and has that mean ε, and the sunlight is AM1.5G. The sphere is far smaller than the wavelength, and a value for a range is a mean over photon energy.", "The lowest plasmon is taken as the first energy at which ε₁ rises through zero with an ε₂ under 2, or under 5 if that zero is sharp. The strongest peak of energy loss can lie far higher. Over 8 eV ε₁ often grazes zero, so the plasmon can be many eV wide, and another zero could have counted. Its energy hasn't been tested against measurement."], "values": {"unscreened_plasma_energy_of_free_electrons_eV": 2.8, "least_unscreened_plasma_energy_over_polarisations_eV": 2.51, "polarisation_of_plasmon_and_onset": "along b", "lowest_plasmon_eV": 22.74, "interband_onset_eV": null, "reflectance_percent": {"450 nm": 49, "550 nm": 55, "633 nm": 55, "650 nm": 55}, "permittivity_at_633_nm": {"ε1": 7.4, "ε2": 27}, "interband_ε2": {"0.5 eV": 53, "0.75 eV": 44, "1 eV": 32, "1.25 eV": 22, "1.5 eV": 23, "2 eV": 27, "3 eV": 15, "5 eV": 12}, "colour_CIELAB": {"L*": 78, "a*": -1, "b*": 6, "C*": 6}, "sunlight_absorbed_by_an_opaque_piece_percent": 46, "daylight_through_a_10_nm_film_percent": 19, "width_of_hyperbolic_range_eV": 0.0, "absorption_of_a_small_sphere_in_water_um2_per_um3": {"400 to 700 nm": 12, "700 to 1350 nm": 4.4}, "mean_interband_ε2_from_800_to_2500_nm": 33}, "structure": {"cell": {"a": 6.027, "b": 3.974, "c": 7.229}, "sites": [["Mo", "4c", 0.0299, 0.25, 0.1719], ["Pt", "4c", 0.1459, 0.25, 0.5698], ["Si", "4c", 0.247, 0.25, 0.8851]], "relaxed_in": "r²SCAN", "starting_structure": "a calculated one from the Alexandria database"}, "ground_state": {"method": "r²SCAN", "program": "dft", "energy_above_hull_meV_per_atom": 71, "magnetic_order": "none"}, "notes_on_the_results": {"notes": ["The free electrons' plasma energy is 2.80 eV (2.5 along a, 3.1 along b and 2.7 along c). The plasmon is given for light polarised along b, where the crystal conducts best. That polarisation's ε₁ first rises through zero at 1.08 eV, but with an ε₂ of 24 that is too damped to count as a plasmon. The lowest zero that is sharp, or has little loss, is the plasmon at 22.74 eV.", "Up to 8 eV, the mean ε₂ of the transitions between bands has a local peak of 28 at 1.9 eV. For light polarised along b, the ε₂ of the transitions between bands is already over 1 at 0.3 eV, the lowest energy that is looked at, so no onset is given. A clear window, in which it stays under 1 just above the plasmon, is looked for only where the plasmon lies under 5 eV.", "At 633 nm, depending on the polarisation, it reflects 55% along a, 50% along b and 60% along c, a contrast of 10 points.", "The absorption of a small sphere of it in water has no strong, clear peak between 0.5 and 5 eV, but rises to 37 μm² per μm³ by 5 eV. The sphere's plasmon needs ε₁ near −3.5 and a small ε₂.", "From 0.3 eV, the lowest energy that is looked at, to 1.13 eV, ε₁ is negative for one polarisation and positive for another, and that is the widest of several such stretches. But to count as hyperbolic it has to be larger in size than ε₂ in both, and no such range is 0.05 eV wide. Within that stretch it comes nearest at 0.50 eV, where ε is 12 + 67i along a, −12 + 67i along b and 7.4 + 43i along c."]}, "run_times": {"this_property": ["r²SCAN single point with independent-particle optics (12 atoms, 360 k-points, 180-point k-mesh for the optics, 168 bands, k·p interpolation between the k-points): 1.9 min on 4 vCPUs (Intel Xeon)."]}}